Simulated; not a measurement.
{"formula": "Y2Pd2Sn", "space_group": "Immm", "property": "Mössbauer parameters", "of": {"nucleus": "119Sn"}, "method": {"name": "r²SCAN", "program": "dft", "known_error": "In our tests its isomer shifts missed 27 measured ones by 0.12 mm/s on average, and its splittings were typically a quarter off, and too large for tin(II)."}, "notes": ["The parameters are for atoms at rest. Velocities are for the γ ray of 23.87 keV. The splitting has the sign of eQVzz, for the excited level's tabulated quadrupole moment Q of −132 mb (Stone, IAEA, INDC(NDS)-0833, 2021).", "The isomer shift is against CaSnO₃ or SnO₂, from the density at the nucleus by a straight line that is fitted to the measured shifts of 27 sites. How well it ranks similar crystals hasn't been tested.", "Spin–orbit coupling is left out, which can move the gradients at and beside Sn. In our tests it moved some heavy elements' by next to nothing, and Bi's in Bi₂Se₃ by over half.", "Where the asymmetry is near 1, the signs and Vzz's axis say little."], "caution": "The crystal's structure or ground state is in some doubt; see the notes after the results.", "structure": {"cell": {"a": 4.541, "b": 5.885, "c": 8.228}, "sites": [["Y", "4i", 0, 0, 0.2958], ["Pd", "4g", 0, 0.2746, 0], ["Sn", "2b", 0, 0.5, 0.5]], "relaxed_in": "r²SCAN", "starting_structure": "a calculated one from the Alexandria database"}, "values": {"sites": {"Sn": {"isomer_shift_mm_per_s": 1.56, "quadrupole_splitting_mm_per_s": 0.17, "Vzz_1e21_V_per_m2": -1.85, "asymmetry": 0.84, "Vzz_axis": "along a"}}}, "ground_state": {"method": "r²SCAN", "program": "dft", "energy_above_hull_meV_per_atom": 19, "magnetic_order": "none"}, "notes_on_the_results": {"notes": ["By Löwdin's projections, Sn's valence shell holds 1.34 s and 3.28 p electrons, of which the p orbital along the axis of Vzz holds 1.08 electrons, and the two across it 1.10 each on average. These counts move charge from anions to cations, so they compare only between sites with like neighbours, and to about 0.03 electron. In our tests an imbalance of under 0.2 electron followed the gradient poorly. In a few test crystals an s electron was worth about +3.6 mm/s of shift, and a p electron −0.4.", "The remaining notes are on the crystal's structure and ground state.", "The crystal lies 19 meV per atom above another structure of this formula, one built by analogy with a form of Ce₂Pd₂Sn, in space group P4/mbm."]}, "run_times": {"this_property": ["r²SCAN single point with electric field gradients (5 atoms, 3,888 k-points): 14 s on 16 vCPUs (Intel Xeon).", "r²SCAN single point with electric field gradients (5 atoms, 1,728 k-points): 27 s on 4 vCPUs (Intel Xeon).", "r²SCAN single point (5 atoms, 864 k-points): 12 s on 4 vCPUs (AMD EPYC).", "Together these used 6.3 vCPU-minutes."]}}